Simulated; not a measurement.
{"formula": "Ta2V4Ge3C3", "space_group": "C2/c", "property": "relaxed structure and formation energy", "method": {"name": "r²SCAN", "program": "dft", "known_error": "On alloys and other crystals with few anions or none in our tests, it missed measured formation enthalpies by 0.05 eV per atom and volumes by 1.5% on average. Its competing phases and elements may have used any of our builds. Put on one zero, their energies agreed within 0.13 meV per atom in nine of ten, but about one magnetic run in fifty ended in another state."}, "notes": ["A learned potential took the relaxation's first steps, and DFT finished it. No distortion of lower symmetry was looked for, except any that an order of spins or orbitals brings, so the crystal may be unstable against one.", "The values with spin–orbit coupling rest on a further run, with no atom moved. All the others leave it out.", "The hull is built from a list of measured and predicted phases of these elements, in the same method. Most of those were relaxed by a learned potential and then loosely by DFT, which in a few left the potential's cell as it was.", "In our tests the cohesive energies of 22 transition metals missed by 0.4 eV per atom on average, and a compound carries its elements' errors in proportion.", "The states at the Fermi level are averaged over about 0.1 eV.", "A label such as V1 counts that element's sites, in the structure's order.", "The formation energy is relative to bcc Ta, bcc V, diamond Ge and graphite.", "Our list of phases has no other structure of this formula, so none was compared."], "structure": {"cell": {"a": 9.238, "b": 5.332, "c": 12.604, "beta": 104.13}, "sites": [["Ta", "8f", 0.0507, 0.0835, 0.9017], ["V", "8f", 0.1117, 0.417, 0.0852], ["V", "8f", 0.2214, 0.4167, 0.4148], ["Ge", "4e", 0, 0.5486, 0.25], ["Ge", "8f", 0.1839, 0.1003, 0.2497], ["C", "4c", 0.25, 0.25, 0], ["C", "8f", 0.0845, 0.2529, 0.5]], "relaxed_in": "r²SCAN", "before_relaxation": {"source": "a calculated one from the Open Quantum Materials Database", "space_group": "C2/c", "cell": {"a": 9.242, "b": 5.335, "c": 12.747, "beta": 103.93}, "sites": [["Ta", "8f", 0.0514, 0.0836, 0.9027], ["V", "8f", 0.1115, 0.4172, 0.0846], ["V", "8f", 0.2217, 0.4165, 0.4153], ["Ge", "4e", 0, 0.5489, 0.25], ["Ge", "8f", 0.1836, 0.1008, 0.2496], ["C", "4c", 0.25, 0.25, 0], ["C", "8f", 0.0845, 0.2532, 0.5]]}}, "values": {"formation_energy_eV_per_atom": -0.531, "energy_above_hull_meV_per_atom": 10, "cohesive_energy_eV_per_atom": 6.29, "band_gap_eV": 0.0, "states_at_fermi_level_per_eV_per_atom": 0.5, "unenhanced_sommerfeld_coefficient_mJ_per_K2_per_mol_of_atoms": 1.17, "density_g_per_cm3": 9.04, "volume_Å3_per_atom": 12.54, "magnetic_order": "none", "formation_energy_with_spin_orbit_eV_per_atom": -0.53, "band_gap_with_spin_orbit_eV": 0.0, "states_at_fermi_level_with_spin_orbit_per_eV_per_atom": 0.49, "dimensions_of_bonding": 3, "is_polar": false, "nearest_neighbours_Å": {"V–C": 2.05, "Ta–C": 2.14, "V–Ge": 2.63}, "neighbours": {"Ta": "3 C (1 at 2.14 and 2 at 2.16 Å), 3 Ge at 2.70 Å, 8 V (2 at 2.86, 4 at 3.08 and 2 at 3.09 Å) and 1 Ta at 2.99 Å", "V1 and V2": "3 C at 2.05 to 2.06 Å, 3 Ge at 2.63 to 2.64 Å, 5 V (2 at 2.74 and 3 at 3.08 Å) and 4 Ta at 2.86 to 3.09 Å", "Ge1 and Ge2": "4 V at 2.63 to 2.64 Å, 2 Ta at 2.70 Å and 4 Ge at 2.93 Å", "C1 and C2": "4 V at 2.05 to 2.06 Å and 2 Ta at 2.14 to 2.16 Å [CV₄Ta₂ octahedron, angles 83 to 97°]"}, "lowest_mixture_of_other_formulas": [{"formula": "V2GeC", "space_group": "P6_3/mmc", "share_of_atoms": 0.389, "formation_energy_eV_per_atom": -0.536, "structure_is_from": "the Materials Project"}, {"formula": "Ta6C5", "space_group": "P3_112", "share_of_atoms": 0.306, "formation_energy_eV_per_atom": -0.718, "structure_is_by_analogy": true}, {"formula": "V10Ge6C", "space_group": "P-31m", "share_of_atoms": 0.236, "formation_energy_eV_per_atom": -0.481, "structure_is_by_analogy": true}, {"formula": "Ge", "share_of_atoms": 0.069}], "energy_above_that_mixture_meV_per_atom": 10}, "notes_on_the_results": {"notes": ["Through its 3 C, Ta shares edges with 1 Ta and 2 V, and corners with 1 Ta (Ta–C–Ta 180°) and 8 V. Through its 3 C, each V shares edges with 1 Ta and 2 V, and corners with 4 Ta and 5 V (V–C–V 97 to 180°). That count leaves out Ge.", "No lower state came from starting with parallel or opposed spins."]}, "run_times": {"relaxation_and_ground_state": ["The learned potential PET-OMat, first guess at the structure, which DFT may not use (24 atoms): 9 s on 4 vCPUs (AMD EPYC).", "r²SCAN single point, 12 runs: from 6 s (24 atoms, 120 k-points, light settings) to 65 s (24 atoms, 120 k-points, spin-polarised, light settings) on 16 vCPUs, summing to 4.8 min.", "r²SCAN relaxation (24 atoms, 144 k-points, 5 steps): 17 s on 16 vCPUs (AMD EPYC).", "r²SCAN single point with band energies (24 atoms, 180 k-points, bands at 233 k-points): 95 s on 16 vCPUs (Intel Xeon).", "r²SCAN single point with density of states (24 atoms, 72 k-points, 576-point k-mesh for the density of states): 13 s on 16 vCPUs (AMD EPYC).", "r²SCAN+SOC single point with density of states (24 atoms, 72 k-points, 576-point k-mesh for the density of states): 61 s on 16 vCPUs (AMD EPYC).", "Together these used 2.1 vCPU-hours."]}}